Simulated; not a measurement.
{"formula": "Bi3ScS6", "space_group": "P2_1/m", "property": "band gap under pressure", "method": {"name": "r²SCAN+rVV10, from cells of slightly less and more volume with the shape and atoms relaxed, at 0 K", "program": "dft", "known_error": "In our tests of r²SCAN on nine mostly stiff crystals without moments, the gap's dE/d ln V was on average 1.0 eV from the measured one and its dE/dP 7 meV per GPa, though a soft crystal's error per GPa can be many times that."}, "notes": ["The slopes leave out spin–orbit coupling, which can change them.", "The remaining notes are on the crystal's structure and ground state.", "Without spin–orbit coupling, the gap in r²SCAN+rVV10 of a compound of Pb, Bi or Po can be far wider than the real one, as it is in PbTe and Bi₂Te₃.", "With spin–orbit coupling a gap in r²SCAN+rVV10 is usually too narrow, so it needn't be nearer the real one than the gap without."], "caution": "Some of these results are doubtful; see the notes after them.", "values": {"gap_slope_with_pressure_meV_per_GPa": -44.4, "gap_slope_with_log_volume_eV": 2.02, "least_direct_gap_slope_with_log_volume_eV": 0.76, "hydrostatic_bulk_modulus_GPa": 45.4}, "structure": {"cell": {"a": 11.272, "b": 3.857, "c": 11.419, "beta": 103.52}, "sites": [["Bi", "2e", 0.088, 0.25, 0.1649], ["Bi", "2e", 0.3464, 0.25, 0.9143], ["Bi", "2e", 0.8039, 0.25, 0.5087], ["Sc", "2e", 0.4669, 0.25, 0.3221], ["S", "2e", 0.0372, 0.25, 0.3814], ["S", "2e", 0.0751, 0.25, 0.8961], ["S", "2e", 0.4037, 0.25, 0.5437], ["S", "2e", 0.5658, 0.25, 0.8749], ["S", "2e", 0.6855, 0.25, 0.2462], ["S", "2e", 0.7151, 0.25, 0.7014]], "relaxed_in": "r²SCAN+rVV10", "starting_structure": "a calculated one from the Alexandria database"}, "ground_state": {"method": "r²SCAN+rVV10", "program": "dft", "energy_above_hull_meV_per_atom": 84, "band_gap_eV": 1.16, "band_gap_with_spin_orbit_eV": 0.75, "magnetic_order": "none"}, "notes_on_the_results": {"notes": ["With 2% less and more volume (steps of 0.02 in ln V), and the shape and atoms relaxed, the pressure changes by +0.99 and −0.83 GPa, which is a bulk modulus of 45.4 GPa. Each 1% of volume changes a by 0.53%, b by 0.26% and c by 0.22%, and the angles too.", "The r²SCAN+rVV10 gap changes by −44 meV when squeezed and by +37 meV when stretched, so dE/d ln V is 2.02 eV and dE/dP is −44.4 meV per GPa.", "The least direct gap changes by −18 meV when squeezed and by +12 meV when stretched, so its dE/d ln V is 0.76 eV and its dE/dP is −16.6 meV per GPa.", "A slope of under 1 eV in the volume is within the method's error, so even its sign is unsure."]}, "run_times": {"this_property": ["r²SCAN+rVV10 relaxation in a fixed cell, 7 runs (20 atoms, 90 k-points): from 20 s (3 steps) to 47 s (7 steps) on 16 vCPUs (AMD EPYC), summing to 4.1 min.", "r²SCAN+rVV10 single point with band energies, 3 runs (20 atoms, 20 k-points): from 9 s to 11 s (both of those: bands at 30 k-points) on 16 vCPUs (AMD EPYC), summing to 30 s.", "Together these used 73 vCPU-minutes."]}}